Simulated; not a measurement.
{"formula": "Sc3NiPt2In3", "space_group": "P-62m", "property": "phonon-limited electrical resistivity", "method": {"name": "Harmonic phonons and their coupling to the electrons by linear response in r²SCAN, without spin–orbit coupling, and then the Boltzmann equation, whose result our own script scales to the converged plasma energy", "program": "dft", "known_error": "In our tests it gave 0.35 to 1.6 times the measured resistivities of 37 compounds, and typically 0.85 times."}, "notes": ["Ni and Pt are ordered here on sites with like surroundings, over which a real sample may mix them at random. The resistivity is the ordered model's. Scattering by disorder is left out, and can far outweigh the phonons', so the disordered alloy's may be many times higher.", "The mesh of phonons stands for a supercell 14 Å wide. The electrons' smearing of 0.4 eV, with which the phonons were calculated, can hide a weak charge-density wave. For the sums over the Fermi surface, the phonons and their coupling were interpolated onto a much denser mesh.", "The resistivity that is given without an axis is the inverse of the conductivity's mean over directions, the mean free path is a mean too, and the plasma energy a root mean square.", "In our tests on 20 superconductors, λ in r²SCAN was typically 1.5 times the value inferred from experiment."], "caution": "Some of these results are doubtful; see the notes after them.", "structure": {"cell": {"a": 7.531, "c": 3.413}, "sites": [["Sc", "3f", 0.4042, 0, 0], ["Ni", "1a", 0, 0, 0], ["Pt", "2d", "1/3", "2/3", 0.5], ["In", "3g", 0.7416, 0, 0.5]], "relaxed_in": "r²SCAN", "starting_structure": "a guess, made by putting other elements into another crystal's structure, and relaxing or resizing it with learned potentials"}, "values": {"resistivity_300K_microohm_cm": 38, "resistivity_by_axis_300K_microohm_cm": {"a": 64, "c": 21}, "resistivity_rise_300K_percent_per_K": 0.36, "resistivity_77K_microohm_cm": 6.8, "resistivity_of_8nm_wire_along_best_of_three_axes_300K_microohm_cm": 25, "current_weighted_mean_free_path_300K_nm": 4.5, "drude_lifetime_300K_fs": 8.2, "electronic_thermal_conductivity_by_wiedemann_franz_300K_W_per_m_K": 19, "plasma_energy_eV": 4.0, "plasma_energy_by_axis_eV": {"a": 3.1, "c": 5.3}, "root_mean_square_fermi_speed_1e6_m_per_s": 0.38, "states_of_both_spins_at_fermi_level_per_eV_per_atom": 0.78, "electron_phonon_coupling_lambda": 0.55, "transport_electron_phonon_coupling": 0.58, "phonon_energy_below_which_half_of_the_transport_coupling_lies_meV": 13, "phonon_energy_below_which_half_of_the_resistivity_at_77K_lies_meV": 9.4}, "ground_state": {"method": "r²SCAN", "program": "dft", "energy_above_hull_meV_per_atom": 0, "magnetic_order": "none"}, "notes_on_the_results": {"notes": ["The density of states is averaged over much less than 0.1 eV, and a mean over that range differs from it.", "In μΩ cm, the resistivity is 1207 times the transport coupling, λ_tr, over the square of the plasma energy in eV, times 0.97 for how fully 300 K excites the phonons, and times 0.89 for the rest: the current favours the states that scatter least, and the bands change within kT of the Fermi level. The rise with temperature and the value at 77 K are by Ziman's formula, which at 77 K lay 10 to 80% above the full Boltzmann equation in our tests.", "The wire is a square one along c, the best of three directions at right angles, whose walls scatter every electron diffusely. Wires in other directions may differ: in our two tests on cubic metals, they gave up to 7% more in NiAl, and about twice as much in ReO₃.", "The mean free path isn't scaled to the converged plasma energy, and its convergence with the mesh for the Fermi surface wasn't checked. With an eighth of the points on the mesh for the Fermi surface, the resistivity comes out 2% higher, and changes by up to 3% along single directions, and the wire's differs by 2%. The full mesh's density of states is within 3% of the converged one. The phonons' own mesh wasn't refined.", "The Fermi level lies on a narrow peak, where the density of states is 30% above its mean over about 0.2 eV either way. The smeared phonons don't feel that peak, and scattering would wash it out, so λ may be too high. Spin fluctuations are left out, and if they are strong here they would add to the resistivity. Spin–orbit coupling is left out, which may matter with Pt."]}, "run_times": {"this_property": ["r²SCAN single point, 2 runs (9 atoms): 10 s (63 k-points) and 41 s (686 k-points) on 4 vCPUs (Intel Xeon).", "r²SCAN relaxation (9 atoms, 275 k-points, 6 steps): 34 s on 4 vCPUs (Intel Xeon).", "r²SCAN relaxation (9 atoms, 686 k-points, 5 steps): 20 s on 16 vCPUs (Intel Xeon).", "r²SCAN DFPT electron–phonon coupling with its ground state, Boltzmann resistivity and Eliashberg equations (9 atoms, 128 k-points, 16-point q-mesh, 3,456-point fine k- and q-mesh): 15 min on 60 vCPUs (Intel Xeon).", "Together these used 15 vCPU-hours."]}}